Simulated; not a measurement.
{"formula": "Rb2Ag2GeSe4", "space_group": "Fddd", "property": "refractive index and optical absorption", "method": {"name": "r²SCAN+rVV10 by independent particles, moved to HSE06's gap, without excitons, local fields, phonons or spin–orbit coupling", "program": "dft", "known_error": "In our tests on 54 crystals with direct gaps over 1.2 eV, it missed the refractive index measured below the gap by 3% on average, while Abbe numbers were about a quarter too high, and absorption near the edge was often only half the measured."}, "notes": ["The onsets share the error of HSE06's gap. In our tests on 80 compounds of Cu or Ag, HSE06 missed the measured gap by 0.35 eV on average, and was usually too narrow.", "The remaining notes are on the crystal's structure and ground state.", "r²SCAN+rVV10 puts Cu's and Ag's filled d levels too high, so such a compound's gap is typically 0.6 to 1.1 eV too narrow, and can close."], "structure": {"origin_choice": 2, "cell": {"a": 6.597, "b": 13.865, "c": 22.554}, "sites": [["Rb", "16g", 0.125, 0.125, 0.3106], ["Ag", "16g", 0.125, 0.125, 0.5549], ["Ge", "8a", 0.125, 0.125, 0.125], ["Se", "32h", 0.0713, 0.2694, 0.4355]], "relaxed_in": "r²SCAN+rVV10", "starting_structure": "a calculated one from the Open Quantum Materials Database"}, "values": {"refractive_index_at_long_wavelengths": 2.36, "electronic_permittivity": 5.58, "refractive_index_at_589_nm": 2.57, "refractive_index_at_589_nm_by_polarisation": {"along a": 2.54, "along b": 2.5, "along c": 2.67}, "birefringence_at_long_wavelengths": 0.06, "birefringence_at_589_nm": 0.164, "abbe_number": null, "onset_of_direct_absorption_at_1_per_μm_eV": 2.48, "onset_above_band_gap_eV": 0.29, "onset_of_direct_absorption_at_10_per_μm_eV": 2.94, "direct_absorption_at_589_nm_per_μm": 0, "efficiency_of_an_ideal_solar_cell_0.5_μm_thick_by_direct_absorption_percent": 10.9}, "ground_state": {"method": "r²SCAN+rVV10", "program": "dft", "energy_above_hull_meV_per_atom": 0, "magnetic_order": "none"}, "notes_on_the_results": {"notes": ["Every transition is moved up by 0.59 eV, which makes the least direct gap 2.23 eV, as in HSE06. The band gap in HSE06 is 2.19 eV, and without phonons nothing is absorbed between the two.", "The transition across r²SCAN+rVV10's least direct gap, at Γ, is forbidden or nearly so: its Kane energy 2|p|²/m is under 0.01 eV. The first transition at that point whose mean Kane energy is 1 eV or more lies 0.20 eV higher.", "Some polarisation reaches 1 per μm at 2.44 eV, and at 2.80 eV all of them do, a spread of 0.36 eV. By axis, it is first reached at 2.79 eV along a, 2.80 eV along b and 2.44 eV along c.", "Up to 9 eV, the mean ε₂, smoothed by 0.1 eV, has peaks of 5.1 at 4.1 eV and 8.0 at 5.5 eV.", "The mean index rises by 0.2523 from 656 to 486 nm, for an Abbe number of 6.2, which doesn't count, since the crystal absorbs at or near those wavelengths.", "Sunlight (AM1.5G) offers 10.7 mA/cm² above the band gap of 2.19 eV, of which a film 500 nm thick on a mirror, with no reflection at its front, absorbs 6.3. With only the radiative loss of a perfect absorber with that gap, a film's efficiency would be 10.9%."]}, "run_times": {"this_property": ["HSE06 single point with band energies (18 atoms, 24 k-points, bands at 2 k-points): 34 s on 32 vCPUs (Intel Xeon).", "r²SCAN+rVV10 single point with independent-particle optics (18 atoms, 48 k-points, 24-point k-mesh for the optics, 226 bands, k·p interpolation between the k-points): 3.9 min on 4 vCPUs (Intel Xeon).", "r²SCAN+rVV10 single point with independent-particle optics (18 atoms, 48 k-points, 1 k-point for the optics, 34 empty bands): 1.7 min on 4 vCPUs (Intel Xeon).", "Together these used 41 vCPU-minutes."]}}